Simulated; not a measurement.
{"formula": "Ba2P2O7", "space_group": "Pnma", "property": "lattice thermal conductivity", "of": {"temperature_K": 300}, "method": {"name": "the phonons' Boltzmann equation with three-phonon, four-phonon and isotope scattering, and wave-like tunnelling between branches, on forces from r²SCAN", "program": "The DFT code, phono3py 4.13 and FourPhonon 1.3, with our own scripts for the force constants", "known_error": "In our test of r²SCAN near 300 K on 44 crystals that are bonded in three dimensions, it lay typically 13% above single crystals' measured values and 50% above polycrystals', and one in ten was off by a factor of 2."}, "notes": ["The conductivity is a mean over directions, for the perfect lattice as it is at 0 K, whether or not that survives to this temperature.", "The force constants were fitted to the forces in 36 randomly displaced supercells, with Born charges found by perturbation theory with r²SCAN.", "The strongest bonds set the cubic forces' share, which says little of a loosely held atom.", "The carriers' medians are weighted by the heat that each mode carries, and that of the free path needn't be the product of the other two. These medians follow whichever modes still carry the heat, so more scattering can raise them.", "Branches are counted from the lowest at each wavevector.", "The phonons' mesh has 105 wavevectors, and a listed mode's share of the heat is that of all its equivalent wavevectors together. The modes nearest Γ also stand for the longer waves that the mesh misses, so their shares, and those of the lowest frequencies, depend on the mesh.", "Tunnelling between branches is in the conductivity, and is left out of the shares of the heat and of the medians.", "The grains' walls are taken to scatter every phonon. The values by axis within one grain have the bulk crystal's tunnelling.", "An element's sites are numbered in the order in which the structure lists them.", "Wavevectors q are in the reciprocal axes of the conventional cell.", "The remaining notes are on the crystal's structure and ground state.", "The gap in r²SCAN is typically 20 to 30% too narrow, by our tests."], "caution": "The crystal's structure or ground state is in some doubt; see the notes after the results.", "values": {"conductivity_W_per_m_K": 1.4, "conductivity_by_axis_W_per_m_K": {"a": 1.6, "b": 1.5, "c": 1.1}, "isotopically_pure_conductivity_W_per_m_K": 1.4, "conductivity_in_100_nm_grains_W_per_m_K": 1.1, "conductivity_by_axis_within_one_100_nm_grain_W_per_m_K": {"a": 1.2, "b": 1.3, "c": 0.89}, "frequency_below_which_heat_is_carried_in_100_nm_grains_cm-1": {"50%": 49, "90%": 157}, "percent_of_heat_by_the_lowest_three_branches_in_100_nm_grains": 56, "lattice_thermal_diffusivity_mm2_per_s": 0.8, "isochoric_heat_capacity_MJ_per_m3_K": 1.73, "heat_carriers": {"median_free_path_nm": 17, "median_speed_km_per_s": 2.3, "median_lifetime_ps": 6.3, "percent_of_heat_capacity_that_carries_half_the_heat": 0.67}, "frequency_below_which_heat_is_carried_cm-1": {"50%": 45, "90%": 117}, "percent_of_heat_by_frequency_cm-1": {"0 to 25": 18, "25 to 50": 44, "50 to 75": 18, "75 to 100": 8, "100 to 125": 3, "125 to 150": 1, "150 to 175": 2, "175 to 200": 1, "200 to 225": 1, "over 225": 4}, "percent_of_heat_by_branch": {"1": 28, "2": 19, "3": 17, "4": 4, "5": 9, "6": 1, "7 to 132": 22}, "modes_that_carry_the_most_heat": [{"branch": 1, "at": "q = (1/5, 0, 0)", "equivalent_wavevectors": 2, "frequency_cm-1": 17, "speed_km_per_s": 2.4, "lifetime_ps": 66, "percent_of_heat": 6.0}, {"branch": 1, "at": "q = (0, 0, 1/3)", "equivalent_wavevectors": 2, "frequency_cm-1": 18, "speed_km_per_s": 2.3, "lifetime_ps": 56, "percent_of_heat": 5.5}, {"branch": 3, "at": "q = (1/5, 0, 0)", "equivalent_wavevectors": 2, "frequency_cm-1": 37, "speed_km_per_s": 4.8, "lifetime_ps": 14, "percent_of_heat": 4.8}, {"branch": 5, "at": "q = (1/5, 0, 1/3)", "equivalent_wavevectors": 4, "frequency_cm-1": 50, "speed_km_per_s": 4.2, "lifetime_ps": 9.0, "percent_of_heat": 4.8}, {"branch": 3, "at": "q = (0, 1/7, 0)", "equivalent_wavevectors": 2, "frequency_cm-1": 41, "speed_km_per_s": 4.5, "lifetime_ps": 8.9, "percent_of_heat": 3.4}, {"branch": 3, "at": "q = (1/5, 1/7, 0)", "equivalent_wavevectors": 4, "frequency_cm-1": 53, "speed_km_per_s": 4.3, "lifetime_ps": 5.4, "percent_of_heat": 3.0}, {"branch": 2, "at": "q = (1/5, 1/7, 1/3)", "equivalent_wavevectors": 8, "frequency_cm-1": 36, "speed_km_per_s": 2.5, "lifetime_ps": 8.0, "percent_of_heat": 2.7}, {"branch": 5, "at": "q = (1/5, 1/7, 1/3)", "equivalent_wavevectors": 8, "frequency_cm-1": 61, "speed_km_per_s": 3.6, "lifetime_ps": 3.2, "percent_of_heat": 2.3}], "heat_capacity_weighted_anharmonic_linewidth_percent_of_frequency": 3.1, "cubic_forces_at_classical_thermal_displacements_percent_of_harmonic": 14, "four_phonon_percent_of_heat_carrying_phonons_scattering": 13, "tunnelling_percent_of_conductivity": 17}, "structure": {"cell": {"a": 9.314, "b": 5.622, "c": 13.87}, "sites": [["Ba", "4c", 0.1389, 0.25, 0.0826], ["Ba", "4c", 0.1582, 0.25, 0.7545], ["P", "4c", 0.0472, 0.25, 0.3147], ["P", "4c", 0.2814, 0.25, 0.4569], ["O", "4c", 0.1173, 0.25, 0.4213], ["O", "4c", 0.2736, 0.25, 0.5666], ["O", "4c", 0.3865, 0.25, 0.1687], ["O", "8d", 0.0963, 0.0258, 0.2623], ["O", "8d", 0.1443, 0.5266, 0.919]], "relaxed_in": "r²SCAN", "starting_structure": "a measured one from the Crystallography Open Database"}, "ground_state": {"method": "r²SCAN", "program": "dft", "energy_above_hull_meV_per_atom": 0, "magnetic_order": "none"}, "notes_on_the_results": {"notes": ["The conductivity would be 15% higher without four-phonon scattering, and unchanged in the relaxation-time approximation.", "Our own correction for the longest sound waves, which phono3py's mesh samples poorly, gives 16% of the conductivity.", "Tunnelling isn't calculated again for the mean values without four-phonon scattering, with one isotope of each element and in grains, but is held at 0.24 W/(m K).", "By the fitted force constants, the lowest optical mode at Γ is 48 cm⁻¹, moving the atoms mostly along a, with 74% of its kinetic energy on Ba (53% on Ba2 and 22% on Ba1) and 16% on O; and the lowest mode of the waves that double the cell, at q = (0, 0, 1/2), is 27 cm⁻¹, moving the atoms mostly along a, with 63% of its kinetic energy on Ba (34% on Ba2 and 30% on Ba1), 24% on O and 13% on P. Under 40 cm⁻¹ the fit can be off by tens of cm⁻¹, and can hide a weak instability.", "A separate calculation of its harmonic spectrum, by frozen waves, found no imaginary mode at its own wavevectors.", "The remaining notes are on the crystal's structure and ground state.", "Learned potentials relaxed some other structures of this formula and put them higher, and DFT didn't calculate them, so one may still be lower."]}, "run_times": {"this_property": ["Drawing of randomly displaced supercells: 3 s on 4 vCPUs (AMD EPYC).", "r²SCAN single point, 40 runs: from 12 s (132 atoms, 2 k-points) to 52 s (220 atoms, 2 k-points) on 16 vCPUs, summing to 20 min.", "r²SCAN DFPT permittivity and Born charges with their ground state (44 atoms, 16 k-points, further k-points of its own for the field's response): 57 s on 16 vCPUs (AMD EPYC).", "phono3py and FourPhonon, phonon Boltzmann transport with three-phonon scattering and randomly sampled four-phonon processes, after a fit of force constants to given forces (44 atoms, 105 three-phonon q-points): 7.9 min on 16 vCPUs (AMD EPYC).", "Together these used 7.6 vCPU-hours."]}}